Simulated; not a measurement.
{"material": "amorphous Si₆₅Al₁₈Ti₁₇ oxide", "family": "silicate glasses and oxynitrides", "design": {"base": "Si", "second": "Al", "second_percent": 18, "third": "Ti", "third_percent": 17, "fourth": null, "fourth_percent": 0, "nitrogen": 0}, "nominal_atomic_percent": {"Al": 6.19, "O": 65.64, "Si": 22.34, "Ti": 5.84}, "method": "One cell of this glass, which learned potentials quenched from the melt and DFT then relaxed. One cell's values scatter about the glass's. Springs kept the hot anions from pairing. So fast a quench leaves more disorder than a real glass has, and the composition may really crystallise or unmix. VASP then calculated the cells in r²SCAN+rVV10 at one k-point, without spin. A cell counts as relaxed if no force is over 0.15 eV/Å. A learned potential proposes how the ions follow a strain or a field, and directions in which it slides are pinned. That can leave one cell's modulus a fifth too high. The moduli are Voigt's averages, an upper bound. Neighbours are counted within 1.32 times the cation's usual distance to its three nearest anions, and their means are over the cations. The mean bond length averages each kind of bond's median. The formation energy is from the elements' crystals and molecules, whose runs had their own cutoff and k-meshes, with no correction. The electrons' responses are plain r²SCAN's. The spectrum is of independent electrons on a finer mesh, with the empty bands raised by HSE06's shift. Tauc's line is fitted where α is 30,000 to 200,000 per cm, and no gap is given where it ends well below the cells' lowest transitions. The index is at 633 nm, from ε∞ in a finite field, with that spectrum's dispersion.", "check_against_measurements": {"summary": "Against measurements on dense films and bulk glasses of oxides and oxynitrides, this method's mean error, and its root-mean-square error in a change, were: density 1% low and 5% (45 cases); Young's modulus 18% low and 21% (29 cases); index 1% high and 3% (34 cases); dielectric constant κ 3% low and 37% (76 cases); Tauc gap 13% low and 23% (31 cases, and 1 with no value). Over amorphous materials of all sorts, they were 1% high and 2% for 50 bond lengths, and 1% high and 13% for 53 coordination numbers. No formation energy or thermal conductivity was compared.", "properties": {"density": {"bar": "met", "least_change_taken_as_resolved": "12%"}, "Young's modulus": {"bar": "missed, with an error in a change of 21% (23% among films), against a bar of 11% and 64% for predicting no change", "least_change_taken_as_resolved": "26%"}, "refractive index": {"bar": "missed, with an error in a change of 4.1% among films, against a bar of 3.5% and 19% for predicting no change", "least_change_taken_as_resolved": "7%"}, "dielectric constant κ": {"bar": "missed, with an error in a change of 37% (45% among films), against a bar of 15% and 90% for predicting no change", "least_change_taken_as_resolved": "45%"}, "Tauc gap": {"bar": "missed, with an error in a change of 23%, against a bar of 9% and 39% for predicting no change", "least_change_taken_as_resolved": "26%"}, "mean bond length": {"bar": "missed, with an error in a change of 2.7% among films, against a bar of 2% and 22% for predicting no change", "least_change_taken_as_resolved": "4%"}, "mean coordination number": {"bar": "missed, with an error in a change of 13% (15% among films), against a bar of 10% and 69% for predicting no change", "least_change_taken_as_resolved": "17%"}}}, "atoms_in_the_cell": {"Al": 6, "O": 63, "Si": 22, "Ti": 5}, "density_g_per_cm3": 2.749, "youngs_modulus_gpa": 92.047, "mean_coordination": 4.303, "mean_bond_length_angstrom": 1.704, "formation_energy_ev_per_atom": -3.012, "static_dielectric_constant": 6.918, "refractive_index": 1.659, "tauc_gap_ev": 4.852, "bulk_modulus_gpa": 60.159, "shear_modulus_gpa": 36.967, "electronic_dielectric_constant": 2.694, "hse06_gap_between_levels_at_gamma_ev": 4.465, "failures": [], "structure_from_the_learned_potential": {"cubic_cell_side_angstrom": 10.723, "positions_angstrom": {"Al": [[7.838, 2.88, 10.185], [5.938, 4.738, 5.38], [0.976, 0.437, 2.019], [5.089, 1.27, 5.199], [9.647, 1.302, 4.935], [10.117, 8.168, 1.13]], "O": [[7.157, 10.429, 10.284], [6.257, 4.313, 2.074], [7.96, 1.751, 8.771], [1.27, 10.258, 9.618], [7.299, 4.437, 6.351], [5.228, 0.187, 1.087], [5.134, 9.755, 8.005], [3.201, 3.196, 7.436], [0.754, 9.334, 1.371], [4.204, 5.078, 6.145], [2.455, 5.91, 8.272], [1.238, 7.765, 10.179], [0.595, 1.473, 5.357], [5.49, 8.185, 1.529], [2.514, 1.847, 9.586], [10.326, 6.425, 1.156], [3.41, 8.826, 0.087], [8.893, 5.187, 3.044], [2.086, 1.172, 3.257], [2.481, 0.126, 1.078], [2.32, 3.484, 4.851], [9.143, 0.865, 6.68], [9.299, 8.624, 2.619], [4.518, 3.842, 0.17], [8.778, 10.299, 4.699], [7.995, 9.654, 8.128], [7.626, 10.592, 2.244], [3.347, 1.488, 5.636], [9.748, 5.322, 5.779], [9.483, 3.382, 7.364], [5.102, 3.118, 5.183], [4.475, 8.852, 5.522], [9.046, 7.767, 6.456], [4.764, 4.756, 8.618], [1.046, 5.772, 3.221], [9.439, 3.408, 10.385], [10.378, 6.235, 8.28], [5.272, 6.268, 10.691], [7.156, 2.0, 0.765], [3.212, 6.93, 4.218], [4.293, 2.401, 2.264], [4.984, 0.373, 3.778], [7.42, 6.551, 1.564], [10.712, 1.535, 8.693], [4.689, 7.195, 7.566], [2.925, 6.949, 1.672], [7.07, 7.876, 9.98], [1.113, 4.418, 10.307], [3.587, 9.144, 2.861], [0.863, 7.205, 6.206], [7.003, 4.354, 9.864], [0.056, 3.84, 1.928], [10.131, 0.536, 2.933], [2.651, 8.851, 7.391], [0.135, 9.627, 6.815], [3.65, 4.798, 2.68], [0.562, 1.743, 0.501], [6.232, 0.86, 6.461], [6.479, 5.757, 4.097], [9.384, 8.913, 10.44], [5.226, 1.728, 8.874], [8.885, 2.873, 4.838], [1.964, 9.189, 4.904]], "Si": [[9.355, 1.892, 7.913], [4.702, 3.863, 1.872], [1.101, 1.111, 9.75], [3.886, 8.24, 1.494], [1.395, 8.725, 6.365], [1.982, 1.844, 4.726], [7.297, 5.44, 2.748], [6.394, 7.264, 0.571], [3.582, 3.392, 5.875], [4.26, 8.717, 7.154], [6.804, 0.472, 0.987], [3.36, 8.544, 4.372], [8.015, 9.164, 9.713], [8.814, 3.995, 6.008], [3.918, 5.791, 7.643], [0.106, 3.403, 0.383], [8.939, 10.101, 3.047], [10.16, 6.576, 6.69], [1.838, 9.301, 0.078], [5.545, 4.85, 10.047], [10.396, 5.362, 2.375], [2.631, 6.029, 2.981]], "Ti": [[3.968, 0.622, 2.29], [6.348, 0.433, 8.148], [3.867, 2.827, 9.073], [1.032, 6.122, 9.463], [9.088, 9.58, 6.53]]}}, "structure_relaxed_by_dft": {"cubic_cell_side_angstrom": 10.698, "positions_angstrom": {"Al": [[7.821, 2.883, 10.164], [5.922, 4.734, 5.369], [0.963, 0.432, 2.0], [5.098, 1.269, 5.167], [9.617, 1.286, 4.898], [10.111, 8.132, 1.112]], "O": [[7.138, 10.414, 10.254], [6.25, 4.287, 2.098], [7.957, 1.749, 8.762], [1.26, 10.213, 9.581], [7.279, 4.412, 6.342], [5.186, 0.186, 1.058], [5.132, 9.744, 8.01], [3.215, 3.162, 7.409], [0.753, 9.309, 1.376], [4.188, 5.06, 6.131], [2.418, 5.894, 8.233], [1.24, 7.738, 10.177], [0.586, 1.448, 5.341], [5.498, 8.175, 1.547], [2.516, 1.832, 9.569], [10.313, 6.389, 1.155], [3.422, 8.795, 0.074], [8.88, 5.165, 3.048], [2.075, 1.147, 3.237], [2.472, 0.113, 1.05], [2.302, 3.467, 4.829], [9.099, 0.865, 6.645], [9.276, 8.585, 2.597], [4.508, 3.834, 0.186], [8.735, 10.266, 4.672], [7.971, 9.645, 8.105], [7.591, 10.551, 2.218], [3.35, 1.467, 5.595], [9.73, 5.313, 5.756], [9.476, 3.374, 7.335], [5.097, 3.112, 5.151], [4.47, 8.865, 5.523], [9.006, 7.75, 6.442], [4.724, 4.751, 8.609], [1.05, 5.772, 3.238], [9.415, 3.413, 10.4], [10.332, 6.229, 8.273], [5.248, 6.264, 10.675], [7.116, 2.008, 0.764], [3.217, 6.931, 4.232], [4.267, 2.392, 2.283], [5.016, 0.362, 3.748], [7.411, 6.522, 1.553], [10.693, 1.53, 8.661], [4.667, 7.185, 7.552], [2.931, 6.938, 1.682], [7.049, 7.861, 9.951], [1.141, 4.392, 10.285], [3.578, 9.139, 2.856], [0.856, 7.202, 6.192], [6.979, 4.349, 9.833], [0.089, 3.821, 1.947], [10.091, 0.533, 2.918], [2.637, 8.855, 7.383], [0.111, 9.624, 6.792], [3.657, 4.795, 2.701], [0.558, 1.725, 0.499], [6.233, 0.864, 6.433], [6.466, 5.77, 4.099], [9.368, 8.894, 10.41], [5.249, 1.741, 8.874], [8.863, 2.864, 4.806], [1.952, 9.188, 4.892]], "Si": [[9.336, 1.884, 7.882], [4.695, 3.848, 1.884], [1.1, 1.094, 9.718], [3.892, 8.228, 1.493], [1.381, 8.726, 6.355], [1.971, 1.825, 4.706], [7.288, 5.428, 2.754], [6.384, 7.25, 0.574], [3.574, 3.38, 5.846], [4.249, 8.714, 7.154], [6.763, 0.478, 0.975], [3.357, 8.547, 4.372], [7.994, 9.148, 9.686], [8.796, 3.984, 5.982], [3.889, 5.782, 7.623], [0.123, 3.395, 0.396], [8.903, 10.063, 3.022], [10.13, 6.564, 6.679], [1.852, 9.287, 0.086], [5.521, 4.846, 10.028], [10.384, 5.342, 2.391], [2.635, 6.025, 2.997]], "Ti": [[3.953, 0.611, 2.294], [6.351, 0.44, 8.124], [3.864, 2.809, 9.05], [1.019, 6.106, 9.448], [9.037, 9.556, 6.496]]}}, "run_times": ["melt and quench on the learned potential PET-MAD-S 1.6, 3 runs (99 atoms): 3,464 to 3,537 s each on 4 vCPUs (Intel Xeon).", "r²SCAN+rVV10 relaxation in VASP, 6 runs (96 to 99 atoms): 254 to 1,454 s each on 16 vCPUs (AMD EPYC, Intel Xeon).", "r²SCAN response to a field in VASP, 4 runs (96 to 99 atoms): 727 to 1,681 s each on 16 vCPUs (AMD EPYC, Intel Xeon).", "r²SCAN response to a field in VASP (again, by damped steps, as the Born charges had missed their sum rule), 2 runs (99 atoms): 2,390 to 2,417 s each on 16 vCPUs (AMD EPYC).", "r²SCAN+rVV10 force constants in VASP, 4 runs (96 to 99 atoms): 540 to 867 s each on 16 vCPUs (AMD EPYC, Intel Xeon).", "r²SCAN+rVV10 elastic constants in VASP, 6 runs (96 to 99 atoms): 731 to 1,269 s each on 16 vCPUs (AMD EPYC, Intel Xeon).", "HSE06 levels in VASP, 4 runs (96 to 99 atoms): 133 to 171 s each on 16 vCPUs (AMD EPYC, Intel Xeon).", "r²SCAN optical spectrum in VASP, 4 runs (96 to 99 atoms): 249 to 746 s each on 16 vCPUs (AMD EPYC, Intel Xeon).", "melt and quench on the learned potential PET-MAD-S 1.6 (with VASP's single points, to correct its pressure), 3 runs (96 to 99 atoms): 3,889 to 7,212 s each on 4 vCPUs (AMD EPYC)."]}